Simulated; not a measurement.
{"formula": "La2CoNi2", "space_group": "C2/m", "property": "altermagnetism and spin splitting", "method": {"name": "r²SCAN", "program": "dft", "known_error": "Its classing of a given order agreed with a second analysis for all 137 antiferromagnets in our tests, so it is as sure as the calculated order and structure."}, "notes": ["The remaining notes are on the crystal's structure and ground state.", "r²SCAN puts the magnetic metals Cr, Fe and Co too low in energy beside many of their compounds, so one that has been made can seem unstable, most of all where that element is among its competing phases.", "r²SCAN can give a metal moments that are too large, or that the real one lacks, and can choose the wrong order."], "structure": {"cell": {"a": 10.718, "b": 4.048, "c": 10.62, "beta": 114.45}, "sites": [["La", "4i", 0.0968, 0, 0.3957], ["La", "4i", 0.3019, 0, 0.8606], ["Co", "4i", 0.423, 0, 0.1849], ["Ni", "4i", 0.0416, 0, 0.9108], ["Ni", "4i", 0.3938, 0, 0.388]], "relaxed_in": "r²SCAN", "starting_structure": "a calculated one from the Alexandria database"}, "values": {"is_altermagnet": false, "largest_spin_moment_within_a_sphere_μB": 1.52}, "ground_state": {"method": "r²SCAN", "program": "dft", "energy_above_hull_meV_per_atom": 85, "magnetic_order": "antiferromagnetic"}, "notes_on_the_results": {"notes": ["In the calculated order, spins are parallel out to 4.61 Å, and opposed in all of the Co–Co pairs at 4.85 Å and in all at 5.73 Å. The real crystal's pattern can be another.", "It isn't an altermagnet, since a translation takes one spin's atoms to the other's, which makes the two spins' bands the same at every k-point. None of the orders that were searched is one."]}}